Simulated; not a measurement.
{"formula": "VRh4Ge2", "space_group": "R-3m", "property": "electric field gradients and quadrupole couplings", "method": {"name": "r²SCAN", "program": "dft", "known_error": "These runs use the DFT code's usual PAW data, as the ground state did."}, "notes": ["The gradients are for atoms at rest. Vzz is the tensor's principal value of largest size. A coupling is the size of eQVzz/h, for the isotope's tabulated quadrupole moment Q (Stone, IAEA, INDC(NDS)-0833, 2021). A site's number counts its element's sites in the structure's order.", "The gradients are those of the magnetic state, whose order, uneven filling of the orbitals or slight distortion can give a site a gradient or an asymmetry that the structure's symmetry forbids. Where it makes a site's atoms differ, the largest is given. An NQR line leaves out the hyperfine field of that order, which would split it.", "The remaining notes are on the crystal's structure and ground state.", "r²SCAN can give a metal moments that are too large, or that the real one lacks, and can choose the wrong order."], "caution": "Some of these results are doubtful; see the notes after them.", "structure": {"cell": {"a": 4.168, "c": 20.425}, "sites": [["V", "3a", 0, 0, 0], ["Rh", "6c", 0, 0, 0.124], ["Rh", "6c", 0, 0, 0.3739], ["Ge", "6c", 0, 0, 0.2455]], "relaxed_in": "r²SCAN", "starting_structure": "a calculated one from the Alexandria database"}, "values": {"sites": {"V": {"Vzz_1e21_V_per_m2": 8.6, "asymmetry": 0.05, "Vzz_axis": "at 52° to its shortest bond (to Rh)", "isotope": "51V", "quadrupole_coupling_size_MHz": 10.8, "highest_NQR_line_MHz": 2.32}, "Rh1": {"Vzz_1e21_V_per_m2": 1.16, "asymmetry": 0.73}, "Rh2": {"Vzz_1e21_V_per_m2": -1.77, "asymmetry": 0.62}, "Ge": {"Vzz_1e21_V_per_m2": 0.76, "asymmetry": 0.03, "isotope": "73Ge", "quadrupole_coupling_size_MHz": 3.58, "highest_NQR_line_MHz": 0.596}}}, "ground_state": {"method": "r²SCAN", "program": "dft", "energy_above_hull_meV_per_atom": 36, "magnetic_order": "antiferromagnetic"}, "notes_on_the_results": {"notes": ["At Rh1, Rh2 and Ge, a coarser mesh of k-points may change the gradient by up to a quarter, or by 0.04 × 10²¹ V/m² where it is small."]}, "run_times": {"this_property": ["r²SCAN single point with electric field gradients (14 atoms, 972 k-points, spin-polarised): 2.4 min on 16 vCPUs (Intel Xeon).", "r²SCAN single point with electric field gradients on a coarser k-mesh as a check (14 atoms, 432 k-points, spin-polarised): 66 s on 16 vCPUs (Intel Xeon).", "Together these used 55 vCPU-minutes."]}}